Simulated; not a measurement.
{"formula": "C22H22Cl2CuN2O8S2", "space_group": "P-1", "property": "band gap", "method": {"name": "HSE06, without phonons or spin–orbit coupling", "program": "dft", "known_error": "In our tests on nine magnetic oxides of copper, HSE06's gap was always wider than the measured one, by 1.4 eV on average."}, "notes": ["The least direct gap is taken within one spin.", "Excitations within a partly filled d shell can absorb light far below this gap.", "Coordinates of k are in the reciprocal axes of the conventional cell.", "The remaining notes are on the crystal's structure and ground state.", "r²SCAN+rVV10 can choose the wrong magnetic order, or give one to a crystal that really has none."], "caution": "The crystal's structure or ground state is in some doubt; see the notes after the results.", "values": {"band_gap_eV": 3.02, "gap_type": "between opposite spins", "valence_top_at": "zone-boundary point k = (0, 0.5, 0)", "conduction_bottom_at": "zone-boundary point k = (0.5, 0.5, 0)", "least_direct_gap_eV": 3.26, "least_direct_gap_at": "zone-boundary point k = (0.5, 0.5, 0)", "sizes_of_the_largest_moments_within_atomic_spheres_μB": {"Cu": 0.65}}, "structure": {"cell": {"a": 7.689, "b": 8.815, "c": 9.781, "alpha": 66.03, "beta": 87.5, "gamma": 78.88}, "sites": [["N", "2i", 0.1051, 0.1499, 0.0684], ["H", "2i", 0.0003, 0.4732, 0.7121], ["H", "2i", 0.0538, 0.1772, 0.6327], ["H", "2i", 0.2203, 0.2536, 0.694], ["H", "2i", 0.2767, 0.4841, 0.1629], ["H", "2i", 0.3003, 0.5416, 0.6373], ["H", "2i", 0.3013, 0.2538, 0.4499], ["H", "2i", 0.2832, 0.0396, 0.508], ["H", "2i", 0.3464, 0.1159, 0.9746], ["H", "2i", 0.4014, 0.7568, 0.6972], ["H", "2i", 0.4547, 0.0945, 0.5858], ["H", "2i", 0.4633, 0.3266, 0.0254], ["Cu", "1a", 0, 0, 0], ["C", "2i", 0.0024, 0.2303, 0.1461], ["C", "2i", 0.0495, 0.5658, 0.7385], ["C", "2i", 0.0615, 0.3533, 0.1822], ["C", "2i", 0.1653, 0.8097, 0.8064], ["C", "2i", 0.1937, 0.1529, 0.6647], ["C", "2i", 0.2141, 0.6034, 0.6976], ["C", "2i", 0.2311, 0.3894, 0.1373], ["C", "2i", 0.265, 0.1845, 0.0317], ["C", "2i", 0.2723, 0.7261, 0.7318], ["C", "2i", 0.3163, 0.1317, 0.5458], ["C", "2i", 0.3327, 0.304, 0.0631], ["O", "2i", 0.1678, 0.7475, 0.1788], ["O", "2i", 0.2501, 0.8285, 0.3669], ["O", "2i", 0.3427, 0.5458, 0.3888], ["O", "2i", 0.4662, 0.7672, 0.2072], ["S", "2i", 0.2339, 0.9688, 0.8446], ["Cl", "2i", 0.3086, 0.7222, 0.2874]], "relaxed_in": "r²SCAN+rVV10", "starting_structure": "a measured one from the Crystallography Open Database"}, "ground_state": {"method": "r²SCAN+rVV10", "program": "dft", "energy_above_hull_meV_per_atom": 495, "band_gap_eV": 1.34, "magnetic_order": "ferromagnetic", "kind_of_order_is_decided_in_this_method": false}, "notes_on_the_results": {"notes": ["The valence top is in the majority spin, and the conduction bottom in the other.", "The remaining notes are on the crystal's structure and ground state.", "Its volume ends 6% smaller than in the measured structure from which it began. The calculation leaves out thermal and zero-point expansion.", "The magnetic order is undecided, since the lowest states are too close to rank with confidence. The spins lie 7.7 Å or more apart and hardly couple, so they would be paramagnetic at all but the lowest temperatures."]}, "run_times": {"this_property": ["HSE06 single point with band energies (59 atoms, 12 k-points, bands at 7 k-points, spin-polarised): 87 s on 32 vCPUs (Intel Xeon)."]}}